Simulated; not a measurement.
{"molecule": "BOCl", "what": "The cross section and rate for the ionisation of chlorooxoboron by electrons, with its polarisability, in the gas", "formula": "BClO", "about": "Each species is calculated as one molecule in vacuum, in its lowest form found. Molecules are chosen to fill series, and some have never been made.", "series": ["The ions of MOCl, in the gas", "The ions of B(O)X, in the gas", "The ions of BOClₙ, in the gas"], "method": {"structure": "The lowest form found of the neutral, a singlet, from starts that the learned potential OrbMol-v2 proposed. It was relaxed in ωB97X-D3(BJ), in PySCF.", "cross_section": "The binary-encounter-Bethe (BEB) model of Kim and Rudd (Phys. Rev. A 50, 3954), a formula with no fitted constant, on the binding and kinetic energies of Hartree–Fock orbitals from PySCF 2.15.1. Those are in def2-TZVP. The level with the largest share (97%) of the orbital that ωB97X-D3(BJ)'s ion lacks is moved to ωB97M-V's vertical ionisation energy, as is any that lies above that, and the others keep Hartree–Fock's energies, which are often too deep. The rates depend strongly on those levels, so they're rougher than the peak. It's the total over all the ions that a collision gives, but leaves out excitation followed by autoionisation. Orbitals of like energies are listed together. Atoms beyond Ne have that basis uncontracted, and SBKJC core potentials, after Huo and Kim (Chem. Phys. Lett. 319, 576). Ionisation from those cores is left out.", "on_G₀W₀'s_levels": "The same sum, on ωB97X-D3(BJ)'s orbitals in that basis, with their binding energies from PySCF's G₀W₀ (density-fitted, by analytic continuation), and with no level moved. Each estimates a band of the photoelectron spectrum, without spin–orbit coupling, though beyond about 20 eV a real band often breaks up into satellites. Levels that DFT puts deeper than 40 eV only keep DFT's energies, and are marked so. A level's make-up is Löwdin's, in the free atoms' orbitals.", "dipole_and_polarisability": "ωB97M-V without its VV10 term, in PySCF, with all electrons in x2c-TZVPPall and diffuse functions. The polarisability is the electronic part alone, from the dipole in small static fields."}, "checks_against_measurements": ["On 13 measured peak cross sections of main-group molecules (etchants, CO2 and halides of Si, Ga, Ge and Sn), BEB on Hartree–Fock's levels is off by a mean of 1.54 Å² (20.6%), and it misses the limits that were set beforehand (20% in values, 50% in their differences, and 85% of those with the right sign). Its mean signed error is -9.8%, and its largest is 3.71 Å². Its differences between related molecules are 38% off, and 10 of the 11 that are clearly not zero have the right sign. On those 13, BEB on G₀W₀'s levels is off by 22.7%, and misses the limits too. On 7 more (alcohols, oxides of nitrogen and C2H2), which are too few to judge, the two are off by 12.5% and 20.6%, or 16.1% and 19.5% with a rough value for SiMe4.", "The rates, and the cross sections away from the peak, aren't checked.", "On 240 measured photoelectron bands up to 20 eV, of 50 small closed-shell molecules with no metal (matched in order), G₀W₀ is off by a mean of 0.24 eV (1.6%) and at most 1.0 eV, which passes the limit of 3% that was set beforehand. On 58 measured first bands of closed shells, many with heavy atoms, G₀W₀ is off by a mean of 0.15 eV (1.3%) and at most 0.5 eV, which passes the limit of 3% that was set beforehand. Radicals' aren't checked.", "On 16 measured polarisabilities (of hydrides, halides, three metallocenes and OsO4), ωB97M-V is off by a mean of 0.31 Å³ (3.6%), which passes the limit of 6% that was set beforehand, as do its trends. It had no case like this one, so this counts as unchecked."], "vertical_ionisation_energy_eV": {"ωB97M-V": 12.67, "PBE0-D3(BJ)": 12.52, "r²SCAN-D4": 12.41, "B2GP-PLYP-D3(BJ)": 12.85, "CCSD(T)": 12.86}, "Hartree–Fock_orbitals_[binding_eV,kinetic_eV,electrons]": [[13.6, 44.2, 4, "moved to the ionisation energy"], [15.5, 31.0, 4], [17.0, 62.4, 2], [18.5, 32.5, 2], [32.2, 16.2, 2], [36.3, 77.1, 2], [209.5, 296.5, 2], [559.5, 794.5, 2]], "BEB_cross_section_Å²": {"15 eV": 0.293, "20 eV": 1.4, "30 eV": 3.29, "50 eV": 5.01, "70 eV": 5.51, "100 eV": 5.52, "200 eV": 4.55, "500 eV": 2.74, "1000 eV": 1.68}, "its_peak": {"eV": 84, "Å²": 5.58}, "BEB_rate_coefficient_for_Maxwellian_electrons_m³_per_s": {"kT = 2 eV": {"value": 4.3e-17, "with_the_methods'_highest_and_lowest_ionisation_energies": [3.9e-17, 4.9e-17]}, "kT = 3 eV": {"value": 5.3e-16, "with_the_methods'_highest_and_lowest_ionisation_energies": [5e-16, 5.8e-16]}, "kT = 5 eV": {"value": 4.8e-15, "with_the_methods'_highest_and_lowest_ionisation_energies": [4.6e-15, 5.1e-15]}, "kT = 10 eV": {"value": 3.1e-14, "with_the_methods'_highest_and_lowest_ionisation_energies": [3.1e-14, 3.2e-14]}}, "on_G₀W₀'s_levels": {"G₀W₀_levels_[binding_eV,kinetic_eV,electrons,make-up]": [[12.9, 46.9, 4, "58% O 2p, 35% Cl 3p"], [14.8, 29.6, 4, "57% Cl 3p, 21% B 2p"], [15.2, 66.9, 2, "81% O 2p"], [17.6, 29.4, 2, "69% Cl 3p"], [27.7, 16.6, 2, "75% Cl 3s"], [31.1, 78.5, 2, "69% O 2s"], [188.7, 295.9, 2, "99% B 1s", "DFT's"], [523.1, 793.8, 2, "100% O 1s", "DFT's"]], "BEB_cross_section_Å²": {"15 eV": 0.258, "20 eV": 1.56, "30 eV": 3.56, "50 eV": 5.41, "70 eV": 5.92, "100 eV": 5.9, "200 eV": 4.83, "500 eV": 2.9, "1000 eV": 1.77}, "its_peak": {"eV": 82, "Å²": 5.97}, "BEB_rate_coefficient_for_Maxwellian_electrons_m³_per_s": {"kT = 2 eV": 4.3e-17, "kT = 3 eV": 5.7e-16, "kT = 5 eV": 5.2e-15, "kT = 10 eV": 3.4e-14}, "agreement": "Its first level, at 12.92 eV, is 2% above ωB97M-V's vertical ionisation energy. Its peak is 7% above that on Hartree–Fock's levels, and its rate at kT = 3 eV is 6% above theirs."}, "in_ωB97M-V": {"dipole_moment_D": 2.81, "mean_polarisability_Å³": 4.35}, "atoms_in_ωB97X-D3(BJ)_Å": "B 0.000 0.000 0.000; O 1.136 -0.094 0.389; Cl -1.591 0.131 -0.544", "run_times": ["ωB97X-D3(BJ) relaxations of a neutral species, with its vibrations, and its single points in four functionals and with spin–orbit coupling, and its ions at that structure, its Hartree–Fock orbitals and its dipole in small fields, in PySCF (3 atoms): 86 s on 4 vCPUs (AMD EPYC).", "ωB97X-D3(BJ) single points of a neutral and its cation, with the neutral's Hartree–Fock orbitals and G0W0 levels, in PySCF (3 atoms): 18 s on 4 vCPUs (AMD EPYC)."]}